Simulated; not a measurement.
{"step": "CH3C(CH2)OH* → CH3C(CH2)O* + H*", "face": "Pt(111)", "about": "Part of a network of reactions for the thermal atomic layer deposition of Pt on itself. The slab was cut from the crystal at rev-vdW-DF2's lattice (a = 3.954 Å), and is 6.8 Å thick, with its lowest 50% of atoms held. In rev-vdW-DF2's tests of this slab with Cl, CO and an adatom, a finer k-mesh than the energies' moved an energy of adsorption by up to 0.02 eV (1.5%), a wider cell (where the site was the same) by 0.03 eV (1.7%), and more held layers by 0.04 eV (2.7%), where the percentages are of those energies' mean size.", "method": "Plane-wave PAW DFT in our DFT code. rev-vdW-DF2 made the structures and vibrations, from starts that learned potentials proposed, and r²SCAN+rVV10, optB88-vdW and RPBE are single points on those structures. optB88-vdW is close kin to rev-vdW-DF2, so their agreement shows little, and RPBE has no dispersion, so it binds large fragments too weakly. A star marks what is adsorbed. Each fragment is alone in its cell on a clean face, where a film that grows is crowded and rough. Energies are electronic, with no zero-point energy unless they say so. The slab is Pt76, with its lowest 38 atoms held, in a cell of 1.29 nm² by 25 Å, with a dipole correction. Its k-mesh is 2×2 shifted for structures and 3×3 shifted for energies, which are extrapolated from a Gaussian smearing of 0.2 eV. Each energy had a search for lower electronic states. rev-vdW-DF2's also tested for a magnet, and the other methods have spin only where it found one. Wavenumbers are with the slab held still, so by the reduced mass the stretch of a bond to one of its atoms is too low, by up to about half where that atom is much the lighter. Reactants and products are each at their lowest found, and apart, from runs that aren't among those timed here. Free molecules and solids were relaxed in rev-vdW-DF2 too, in cells and meshes of their own, and each method has one cutoff for them and the slab. Atoms count as bonded within 1.22 times the sum of their covalent radii plus 0.1 Å, and hollows of different stacking aren't told apart.", "search": "The learned potential PET-MAD began 18 scans and 40 guesses with the bonds half made, and refined the lowest, which it also tried at 24 other places. Another learned potential climbed from 32 copies of the lowest tops. DFT tried 2 of the lowest paths, and a lower one may exist. Moves between sites and conformers are taken to be faster than the step. One calculator jumped between all these structures, which is the likely cause of any warning on its trajectory's energy.", "known_errors": ["Against 15 barriers of small molecules on Ru, Rh, Ir and NiAl, derived from measurements (three are those of functionals that match molecular beams, one of them RPBE), the mean absolute error was 0.41 eV (46% of the mean size) in rev-vdW-DF2, 0.50 (55%) in r²SCAN+rVV10, 0.35 (39%) in optB88-vdW and 0.16 (18%) in RPBE. On average rev-vdW-DF2 put the 7 from the gas 0.56 eV (77%) too low, the 5 splittings on the surface 0.29 eV (31%) too low and the 3 recombinations 0.28 eV (22%) too high. In rev-vdW-DF2, 29 differences between them of over 0.2 eV (0.87 on average) were 58% off, and 86% had the right sign. So rev-vdW-DF2 missed our pass mark (0.2 eV and 25%, with differences under 50% off and 85% right in sign). RPBE met it. Trends between faces are barely tested. No measured case had a halogen, a precursor or a large ligand, or was on Mo or a silicide.", "A random 162 steps were searched again on PET-MAD alone, about three times as hard and from another seed. In rev-vdW-DF2 its top was over 0.1 eV lower (about 14% of a typical barrier) in 24, and that much higher in 11. Only 10 of the lower ones were converged saddles that lead to the products, and those were at most 0.5 eV lower.", "As a test of the program alone, VASP made r²SCAN+rVV10 single points on the same structures for 1099 steps of smaller fragments without spin. Its barriers differed from our DFT code's by a mean 0.004 eV (0.6% of their mean size), and by at most 0.03."], "outcome": "The top is a saddle that was converged on DFT's forces, with a negative curvature along its mode. DFT relaxations from its two sides gave the structures before and after it. Those could stop at 0.05 eV/Å, so either may be a shelf and no true minimum.", "reaction_energy_eV": {"rev-vdW-DF2": 0.12, "r²SCAN+rVV10": 0.02, "optB88-vdW": 0.16, "RPBE": 0.06, "range": "0.14 eV, of values near zero (0.14 eV without RPBE)", "signs": "too near zero to tell"}, "in_rev-vdW-DF2": {"apart": {"CH3C(CH2)OH*": "C to 1 Pt (×2)", "CH3C(CH2)O*": "C to 1 Pt; O to 1 Pt", "H*": "H to 3 Pt"}, "along_the_path": {"before": {"eV_against_the_top_on_the_structures_mesh": -0.62, "parting_O9–H10_Å": 0.98, "bonded": "C to 1 Pt (×2)"}, "top": {"eV_against_the_top_on_the_structures_mesh": 0.0, "parting_O9–H10_Å": 1.48, "bonded": "C to 1 Pt (×2); O to 1 Pt; H to 1 Pt"}, "after": {"eV_against_the_top_on_the_structures_mesh": -0.51, "parting_O9–H10_Å": 2.88, "bonded": "C to 1 Pt; O to 1 Pt; H to 1 Pt"}}, "at_the_top": {"bonds_to_the_slab_Å": {"C1–Pt(s)": [2.09], "C4–Pt(s)": [2.2], "O9–Pt(s)": [2.19], "H10–Pt(s)": [1.67]}, "own_bonds_Å": {"C1–C4": 1.5, "C4–C5": 1.51, "C4–O9": 1.37}, "bader_charge_e": 0.0, "bader_charges_e": {"C1": -0.06, "C4": 0.51, "C5": 0.03, "O9": -0.92}, "work_function_eV": {"clean": 5.95, "with_it": 5.38}, "d_band_centre_of_the_bonded_atoms_when_clean_eV": -2.18, "largest_move_of_a_slab_atom_Å": 0.13, "wavenumbers_cm-1": "706i 120 137 190 232 244 297 355 480 501 577 719 779 811 937 963 1001 1033 1159 1178 1314 1340 1380 1412 1418 2916 2947 2998 3033 3037", "structure_Å": "C1 0.00 0.00 2.10; H2 -0.56 0.85 2.52; H3 0.98 -0.13 2.58; C4 -0.79 -1.27 2.10; C5 -1.93 -1.40 3.09; H6 -2.61 -0.54 3.02; H7 -1.50 -1.44 4.10; H8 -2.50 -2.32 2.92; O9 0.00 -2.39 2.04; H10 -0.84 -3.46 1.50; Pt(s) 0.48 0.44 0.11; Pt(s) -1.74 -1.23 0.11; Pt(s) 0.89 -2.37 0.04; Pt(s) -1.46 -4.06 0.07"}}, "notes": ["No barrier was sought between the gas and its adsorbed state."], "run_times": ["a search for a fragment's poses with the learned potential PET-MAD (86 atoms): 432 s on 16 vCPUs (Intel Xeon).", "a search for a step's saddles with the learned potential PET-MAD (86 atoms): 741 s on 16 vCPUs (Intel Xeon).", "rev-vdW-DF2 search for a saddle and its ends in our DFT code, with the learned potential PET-MAD choosing the steps, 2 runs (86 atoms): 2,856 to 3,664 s each on 16 vCPUs (AMD EPYC, Intel Xeon).", "rev-vdW-DF2 relaxation of a slab in our DFT code (76 atoms): 85 s on 16 vCPUs (Intel Xeon).", "rev-vdW-DF2 single point on a slab in our DFT code, with a search for lower electronic states, 3 runs (76 to 86 atoms): 26 to 482 s each on 16 vCPUs (AMD EPYC).", "r²SCAN+rVV10 single point on a slab in our DFT code, with a search for lower electronic states, 2 runs (76 to 86 atoms): 201 to 335 s each on 16 vCPUs (AMD EPYC).", "optB88-vdW single point on a slab in our DFT code, with a search for lower electronic states, 2 runs (76 to 86 atoms): 100 to 106 s each on 16 vCPUs (AMD EPYC).", "RPBE single point on a slab in our DFT code, with a search for lower electronic states, 2 runs (76 to 86 atoms): 88 to 91 s each on 16 vCPUs (AMD EPYC, Intel Xeon).", "searches for saddles and their ends with a learned potential, and not DFT (86 atoms): 7 s on one shared H100.", "rev-vdW-DF2 force constants of an adsorbate by finite differences in our DFT code, 2 runs (86 atoms): 604 to 2,187 s each on 16 vCPUs (AMD EPYC, Intel Xeon)."]}